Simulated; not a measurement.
{"formula": "K2LiAlF6", "space_group": "Fm-3m", "property": "band gap under pressure", "method": {"name": "r²SCAN, from cells of slightly less and more volume with the shape and atoms relaxed, at 0 K", "program": "dft", "known_error": "In our tests of r²SCAN on nine mostly stiff crystals without moments, the gap's dE/d ln V was on average 1.0 eV from the measured one and its dE/dP 7 meV per GPa, though a soft crystal's error per GPa can be many times that."}, "notes": ["The remaining notes are on the crystal's structure and ground state.", "The gap of a halide in r²SCAN is typically 25 to 35% too narrow, by our tests."], "structure": {"cell": {"a": 7.816}, "sites": [["K", "8c", 0.25, 0.25, 0.25], ["Li", "4a", 0, 0, 0], ["Al", "4b", 0.5, 0.5, 0.5], ["F", "24e", 0.2671, 0, 0]], "relaxed_in": "r²SCAN", "starting_structure": "a measured one from the Crystallography Open Database"}, "values": {"gap_slope_with_pressure_meV_per_GPa": 135, "gap_slope_with_log_volume_eV": -7.77, "least_direct_gap_slope_with_log_volume_eV": -7.77, "hydrostatic_bulk_modulus_GPa": 57.7}, "ground_state": {"method": "r²SCAN", "program": "dft", "energy_above_hull_meV_per_atom": 0, "band_gap_eV": 8.89, "magnetic_order": "none"}, "notes_on_the_results": {"notes": ["With 2% less and more volume (steps of 0.02 in ln V), and the shape and atoms relaxed, the pressure changes by +1.22 and −1.09 GPa, which is a bulk modulus of 57.7 GPa.", "The r²SCAN gap changes by +157 meV when squeezed and by −154 meV when stretched, so dE/d ln V is −7.77 eV and dE/dP is 134.6 meV per GPa.", "The gap stays direct, so the least direct gap has nearly the same slope."]}, "run_times": {"this_property": ["r²SCAN relaxation in a fixed cell, 3 runs (10 atoms, 7×7×7 k-mesh): from 3 s (1 step) to 14 s (3 steps) on 4 vCPUs (AMD EPYC), summing to 29 s.", "r²SCAN single point with band energies, 3 runs (10 atoms, bands at 20 k-points): from 5 s (5×5×5 k-mesh) to 6 s (4×4×4 k-mesh) on 4 vCPUs (AMD EPYC), summing to 16 s.", "Together these used 3.0 vCPU-minutes."]}}